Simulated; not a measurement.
{"material": "amorphous Al₄₁B₃₇Mg₂₂ oxide", "family": "silicate glasses and oxynitrides", "design": {"base": "Al", "second": "Mg", "second_percent": 22, "third": "B", "third_percent": 37, "fourth": null, "fourth_percent": 0, "nitrogen": 0}, "nominal_atomic_percent": {"Al": 17.15, "B": 15.48, "Mg": 9.21, "O": 58.16}, "method": "One cell of this glass, which learned potentials quenched from the melt and DFT then relaxed. One cell's values scatter about the glass's. Springs kept the hot anions from pairing. So fast a quench leaves more disorder than a real glass has, and the composition may really crystallise or unmix. VASP then calculated the cells in r²SCAN+rVV10 at one k-point, without spin. A learned potential proposes how the ions follow a strain or a field, and directions in which it slides are pinned. That can leave one cell's modulus a fifth too high. The moduli are Voigt's averages, an upper bound. Neighbours are counted within 1.32 times the cation's usual distance to its three nearest anions, and their means are over the cations. The mean bond length averages each kind of bond's median. The formation energy is from the elements' crystals and molecules, with no correction. The electrons' responses are plain r²SCAN's. The spectrum is of independent electrons on a finer mesh, with the empty bands raised by HSE06's shift. Tauc's line is fitted where α is 30,000 to 200,000 per cm, and no gap is given where it ends well below the cells' lowest transitions. The index is at 633 nm, from ε∞ in a finite field, with that spectrum's dispersion.", "check_against_measurements": {"summary": "Against measurements on dense films and bulk glasses of oxides and oxynitrides, this method's mean error, and its root-mean-square error in a change, were: density 1% low and 5% (45 cases); Young's modulus 18% low and 21% (29 cases); index 1% high and 3% (34 cases); dielectric constant κ 3% low and 37% (76 cases); Tauc gap 13% low and 23% (31 cases, and 1 with no value). Over amorphous materials of all sorts, they were 1% high and 2% for 50 bond lengths, and 1% high and 13% for 53 coordination numbers. No formation energy or thermal conductivity was compared.", "properties": {"density": {"bar": "met", "least_change_taken_as_resolved": "12%"}, "Young's modulus": {"bar": "missed, with an error in a change of 21% (23% among films), against a bar of 11% and 64% for predicting no change", "least_change_taken_as_resolved": "26%"}, "refractive index": {"bar": "missed, with an error in a change of 4.1% among films, against a bar of 3.5% and 19% for predicting no change", "least_change_taken_as_resolved": "7%"}, "dielectric constant κ": {"bar": "missed, with an error in a change of 37% (45% among films), against a bar of 15% and 90% for predicting no change", "least_change_taken_as_resolved": "57%"}, "Tauc gap": {"bar": "missed, with an error in a change of 23%, against a bar of 9% and 39% for predicting no change", "least_change_taken_as_resolved": "26%"}, "mean bond length": {"bar": "missed, with an error in a change of 2.7% among films, against a bar of 2% and 22% for predicting no change", "least_change_taken_as_resolved": "4%"}, "mean coordination number": {"bar": "missed, with an error in a change of 13% (15% among films), against a bar of 10% and 69% for predicting no change", "least_change_taken_as_resolved": "17%"}}}, "atoms_in_the_cell": {"Al": 17, "B": 15, "Mg": 9, "O": 57}, "density_g_per_cm3": 2.644, "youngs_modulus_gpa": 106.873, "mean_coordination": 4.049, "mean_bond_length_angstrom": 1.737, "formation_energy_ev_per_atom": -2.945, "bulk_modulus_gpa": 70.686, "shear_modulus_gpa": 42.817, "failures": [], "structure_from_the_learned_potential": {"cubic_cell_side_angstrom": 10.322, "positions_angstrom": {"Al": [[7.47, 1.532, 5.629], [6.267, 9.577, 7.618], [6.986, 0.696, 0.031], [8.045, 5.664, 2.166], [9.125, 9.368, 8.776], [9.445, 5.411, 9.733], [0.195, 7.389, 0.849], [0.852, 3.653, 7.836], [4.85, 2.781, 5.981], [5.501, 10.266, 4.359], [5.661, 3.849, 0.191], [2.01, 6.032, 8.678], [0.356, 1.018, 4.01], [1.43, 6.222, 5.747], [3.452, 7.173, 1.127], [3.161, 0.675, 5.501], [4.333, 1.261, 8.729]], "B": [[9.425, 5.482, 4.663], [7.717, 3.096, 1.257], [4.065, 4.598, 2.252], [0.986, 9.11, 6.744], [9.62, 1.901, 6.446], [6.763, 5.602, 8.445], [4.172, 5.432, 5.32], [4.063, 7.889, 8.691], [9.768, 8.77, 3.551], [7.307, 1.171, 2.682], [3.806, 9.764, 2.104], [7.383, 8.021, 3.543], [2.233, 0.244, 0.169], [3.137, 3.57, 9.291], [10.154, 2.602, 1.762]], "Mg": [[8.676, 2.412, 9.133], [5.148, 7.151, 3.3], [1.384, 5.128, 2.582], [6.97, 4.953, 5.486], [3.487, 2.247, 3.073], [9.742, 10.186, 1.039], [3.432, 8.227, 6.278], [8.224, 6.98, 7.152], [1.47, 0.82, 8.23]], "O": [[0.466, 5.645, 4.359], [7.776, 8.737, 7.869], [0.531, 2.178, 6.95], [9.378, 1.737, 5.107], [3.988, 4.286, 6.02], [0.531, 6.43, 9.465], [2.122, 2.843, 8.736], [8.565, 0.504, 9.62], [8.975, 5.693, 5.918], [3.954, 8.416, 2.28], [5.32, 5.73, 4.642], [0.988, 7.84, 6.268], [2.995, 4.88, 9.567], [6.548, 5.955, 7.148], [8.028, 6.025, 8.933], [2.096, 9.946, 6.626], [4.854, 8.541, 7.754], [10.12, 8.541, 2.255], [3.956, 1.579, 7.047], [8.501, 1.808, 7.201], [1.781, 6.773, 1.421], [3.082, 0.262, 9.389], [6.58, 3.057, 5.848], [0.065, 9.662, 7.6], [0.826, 3.418, 1.979], [4.531, 1.692, 4.66], [8.503, 5.038, 3.748], [10.042, 1.353, 2.387], [5.862, 0.382, 9.028], [7.212, 4.457, 1.199], [4.037, 9.534, 5.042], [1.412, 5.176, 7.189], [4.33, 2.865, 9.524], [2.008, 1.424, 4.343], [2.944, 7.356, 8.07], [6.373, 0.223, 6.182], [7.386, 0.233, 1.665], [4.229, 7.765, 10.005], [6.281, 8.618, 4.046], [9.451, 5.933, 1.151], [6.914, 2.484, 0.047], [7.101, 7.078, 2.563], [2.665, 10.225, 1.419], [5.89, 4.928, 9.191], [9.789, 3.944, 8.828], [0.092, 9.661, 4.322], [4.678, 3.527, 1.658], [3.098, 4.313, 3.148], [4.409, 5.888, 1.872], [7.109, 0.792, 3.975], [9.672, 8.562, 10.174], [7.383, 2.501, 2.48], [0.95, 0.547, 10.213], [8.632, 8.157, 4.096], [3.149, 6.43, 5.327], [9.099, 2.923, 0.861], [4.637, 0.351, 2.629]]}}, "structure_relaxed_by_dft": {"cubic_cell_side_angstrom": 10.323, "positions_angstrom": {"Al": [[7.465, 1.528, 5.629], [6.272, 9.577, 7.621], [6.985, 0.688, 0.031], [8.04, 5.665, 2.158], [9.128, 9.368, 8.776], [9.448, 5.404, 9.727], [0.194, 7.383, 0.845], [0.856, 3.652, 7.823], [4.851, 2.783, 5.985], [5.499, 10.271, 4.369], [5.661, 3.843, 0.193], [2.011, 6.034, 8.675], [0.361, 1.027, 4.008], [1.44, 6.228, 5.745], [3.453, 7.17, 1.135], [3.158, 0.685, 5.507], [4.334, 1.258, 8.734]], "B": [[9.428, 5.483, 4.66], [7.717, 3.095, 1.255], [4.067, 4.598, 2.264], [0.986, 9.119, 6.74], [9.619, 1.891, 6.448], [6.751, 5.599, 8.443], [4.178, 5.431, 5.31], [4.063, 7.894, 8.695], [9.782, 8.773, 3.558], [7.314, 1.166, 2.686], [3.8, 9.77, 2.115], [7.386, 8.034, 3.552], [2.222, 0.256, 0.181], [3.142, 3.57, 9.292], [10.162, 2.603, 1.753]], "Mg": [[8.682, 2.406, 9.132], [5.155, 7.16, 3.297], [1.385, 5.124, 2.592], [6.97, 4.951, 5.483], [3.49, 2.251, 3.079], [9.741, 10.181, 1.038], [3.438, 8.23, 6.278], [8.226, 6.971, 7.157], [1.471, 0.82, 8.24]], "O": [[0.471, 5.65, 4.361], [7.778, 8.73, 7.873], [0.528, 2.166, 6.958], [9.379, 1.734, 5.102], [3.993, 4.287, 6.02], [0.532, 6.424, 9.464], [2.123, 2.844, 8.734], [8.564, 0.499, 9.621], [8.967, 5.687, 5.916], [3.953, 8.418, 2.281], [5.331, 5.726, 4.628], [0.999, 7.845, 6.261], [3.0, 4.885, 9.563], [6.54, 5.962, 7.142], [8.027, 6.012, 8.931], [2.1, 9.96, 6.636], [4.859, 8.545, 7.759], [10.118, 8.529, 2.257], [3.962, 1.579, 7.051], [8.495, 1.794, 7.203], [1.781, 6.77, 1.429], [3.082, 0.27, 9.404], [6.583, 3.056, 5.848], [0.058, 9.667, 7.597], [0.838, 3.419, 1.967], [4.536, 1.695, 4.663], [8.511, 5.043, 3.735], [10.047, 1.349, 2.382], [5.863, 0.378, 9.029], [7.197, 4.456, 1.204], [4.027, 9.542, 5.041], [1.415, 5.179, 7.183], [4.334, 2.86, 9.529], [2.006, 1.446, 4.357], [2.942, 7.361, 8.068], [6.369, 0.219, 6.183], [7.394, 0.227, 1.665], [4.219, 7.769, 10.013], [6.275, 8.624, 4.055], [9.443, 5.935, 1.14], [6.912, 2.476, 0.052], [7.115, 7.089, 2.567], [2.654, 10.235, 1.432], [5.879, 4.926, 9.196], [9.792, 3.94, 8.815], [0.126, 9.666, 4.315], [4.669, 3.522, 1.657], [3.101, 4.318, 3.168], [4.414, 5.89, 1.88], [7.108, 0.792, 3.98], [9.695, 8.567, 10.168], [7.395, 2.497, 2.481], [0.939, 0.566, 10.217], [8.635, 8.185, 4.115], [3.158, 6.437, 5.321], [9.103, 2.93, 0.85], [4.64, 0.359, 2.631]]}}, "run_times": ["melt and quench on the learned potential PET-MAD-S 1.6 (with VASP's single points, to correct its pressure), 6 runs (98 atoms): 2,607 to 5,682 s each on 4 vCPUs (AMD EPYC, Intel Xeon).", "r²SCAN+rVV10 relaxation in VASP, 6 runs (98 atoms): 142 to 637 s each on 16 vCPUs (AMD EPYC, Intel Xeon).", "r²SCAN response to a field in VASP, 4 runs (98 atoms): 345 to 731 s each on 16 vCPUs (AMD EPYC, Intel Xeon).", "r²SCAN+rVV10 force constants in VASP, 4 runs (98 atoms): 357 to 409 s each on 16 vCPUs (AMD EPYC, Intel Xeon).", "r²SCAN+rVV10 elastic constants in VASP, 5 runs (98 atoms): 498 to 904 s each on 16 vCPUs (AMD EPYC, Intel Xeon).", "HSE06 levels in VASP, 4 runs (98 atoms): 83 to 136 s each on 16 vCPUs (AMD EPYC, Intel Xeon).", "r²SCAN optical spectrum in VASP, 4 runs (98 atoms): 215 to 431 s each on 16 vCPUs (AMD EPYC).", "r²SCAN+rVV10 elastic constants in VASP, with no result: 383 s on 16 vCPUs (AMD EPYC)."]}